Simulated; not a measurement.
{"material": "amorphous SiO₂/largely crystalline HfO₂ with an oxide layer of 75% Yb and 25% In", "family": "dipole layers between amorphous silica and largely crystalline hafnia", "design": {"dopant": "Yb", "codopant": "In", "share": 25}, "added_cations_1e14_per_cm2": {"In": 1.81, "Yb": 5.44}, "method": "Learned potentials made this structure. NEP89 quenched the two films, and PET-MAD relaxed them, and then, with every mass set to 25 u, melted the middle of the stack at 5000 K, held it at 3200 K for 4.5 ps, cooled it to 1400 K in 9 ps and then to 100 K, and relaxed it. r²SCAN in VASP at 420 eV (PAW, Γ point, dipole correction) then relaxed it for up to 12 steps, towards 0.12 eV/Å. Atoms tagged 0 stayed where the potentials put them, and those tagged 2 moved as one body. A threshold shift is the vacuum step of a blank, which is the same stack with a layer of HfO₂, less this stack's. The learned potential is poor for open 4f shells, so it melted Lu in place of Yb, and only the DFT relaxation tells the two apart. There Yb is trivalent, with its 4f electrons held in the core, so their levels are left out of the gap. Our DFT code has no PAW file of Eu, Gd or Yb with 4f in the core, so VASP calculated these cells. The undoped ones are our DFT code's.", "check_against_measurements": "This method missed its check: for six elements, differences between mean shifts were 0.32 V off, where 0.25 was allowed and predicting no change gives 0.44. That supports a large change's direction, and not its size. The other quantities are unchecked. No measured shift was compared for In. No measured shift was compared for Yb.", "limits": "There is no silicon channel, gate metal or fixed charge, and the layer was put at the interface by hand. The potentials have no explicit long-range electrostatics. PET-MAD's energies favour large dipoles more than r²SCAN's do, so it probably exaggerates differences between layers. The slab's free faces can set its gap. The melt's height is fixed by an assumed volume for each oxide, which the added thickness mostly repeats.", "note": "This is one small glass. Its step scatters from glass to glass by 0.6 to 1.2 V, depending on the layer, so only the mean of many is a prediction. A state's shares are of its weight inside VASP's PAW spheres, and another division would give other shares.", "zero_of_the_shifts": "The blank only adds HfO₂ to HfO₂, which should shift nothing, yet its vacuum step lies 0.26 ± 0.05 V from that of the stack with no layer, for an unknown cause. So the zero of these shifts is unsure by about that much, and those from the blank were mostly more negative than the measured ones. This layer's mean shift is negative from the blank and positive from the stack with no layer, so the calculation doesn't show which way it moves a threshold.", "threshold_shift_of_all_cells_V": {"mean": -0.165, "standard_error": 0.072, "cells": 125, "mean_from_the_stack_with_no_layer": 0.103}, "r2SCAN": {"vacuum_step_hafnia_less_silica_eV": -1.052, "slab_gap_eV": 3.676, "highest_filled_state_shares": {"Si": 0.0, "O": 0.93, "Hf": 0.05, "Yb": 0.02, "In": 0.0}, "lowest_empty_state_shares": {"Si": 0.02, "O": 0.4, "Hf": 0.07, "Yb": 0.08, "In": 0.42}, "threshold_shift_V": -0.196, "largest_force_left_eV_per_angstrom": 0.334, "dopants": {"In": {"effective_coordination_number": 4.12, "oxygen_bond_angstrom": 2.099, "share_of_its_oxygens_on_Si": 0.38, "share_of_its_oxygens_on_Hf": 0.5}, "Yb": {"effective_coordination_number": 5.42, "oxygen_bond_angstrom": 2.212, "share_of_its_oxygens_on_Si": 0.39, "share_of_its_oxygens_on_Hf": 0.64}}, "Si_O_Si_bridges": 42, "oxygens_on_one_Si": 12, "O_O_bonds": 0}, "structure_from_the_learned_potentials": {"cell_angstrom": [10.5, 10.5, 29.0], "elements": "Si O O O O O O Si O Si O O Si O Si Si O O O O O O O Si O Si Si Si O Si O O Si O Si O O O Si Si O O O O O O Si Si O O O O O O Si Si O O O O O Si Si O O O O Si O Si O Si Hf O O Hf O O Hf Hf Hf O O Hf O O Hf O O O O O O Hf Hf O O Hf O O O O O O O O Hf O O Hf O O Hf Hf O O Hf O O O O O O Hf O Hf O O O Hf O O O Hf Hf Hf Hf O O O O O Hf Hf O O O Yb O Yb Yb Yb O Yb In O Yb O O O In O O O", "tags": "11101010101011101001100101010110001111101001011000011100110100110100000121111222111222112121221211121112111222122122121122212111121221212121222211111111111111111111", "positions_angstrom": [[5.766, 3.243, 12.997], [2.114, 6.514, 11.169], [0.789, 9.579, 14.609], [4.388, 4.452, 6.097], [2.256, 1.661, 12.087], [7.135, 4.186, 6.03], [9.107, 2.063, 10.61], [8.097, 5.47, 6.405], [4.618, 2.782, 11.922], [2.338, 1.19, 5.841], [6.566, 1.545, 9.821], [5.652, 2.505, 7.474], [5.195, 6.2, 8.928], [7.523, 4.045, 10.23], [1.484, 2.757, 13.011], [0.326, 8.301, 8.466], [8.084, 8.486, 11.963], [5.387, 7.601, 8.074], [7.51, 8.94, 7.008], [7.077, 2.478, 12.299], [6.148, 7.685, 15.104], [2.685, 3.723, 7.809], [7.8, 0.941, 7.598], [10.412, 3.046, 10.488], [9.202, 10.196, 5.452], [4.012, 9.04, 11.819], [0.176, 9.542, 5.784], [1.536, 7.402, 12.399], [9.549, 5.746, 5.704], [3.657, 1.632, 11.283], [8.544, 6.399, 10.583], [5.148, 8.707, 5.812], [6.307, 1.23, 8.246], [0.181, 9.492, 7.398], [2.814, 7.284, 9.892], [6.985, 6.086, 17.68], [9.584, 8.46, 9.496], [3.536, 6.164, 8.976], [8.595, 5.076, 9.574], [5.132, 10.328, 6.069], [0.61, 2.022, 14.149], [1.743, 5.409, 5.869], [5.978, 4.854, 8.31], [0.414, 3.433, 11.97], [0.517, 6.892, 7.676], [3.425, 1.902, 9.674], [4.677, 7.624, 15.861], [0.481, 6.482, 6.102], [0.49, 7.967, 5.316], [2.345, 2.781, 5.383], [3.814, 0.568, 5.523], [5.78, 6.301, 10.388], [1.704, 8.308, 9.292], [10.057, 4.465, 9.804], [2.765, 4.144, 6.239], [6.256, 7.944, 6.744], [8.298, 6.396, 13.78], [5.31, 8.44, 12.583], [8.501, 5.274, 7.98], [3.935, 8.343, 10.373], [6.557, 0.323, 5.406], [7.849, 10.387, 6.337], [7.545, 2.496, 10.74], [0.042, 7.978, 11.894], [1.267, 0.123, 5.211], [0.948, 2.382, 9.469], [5.297, 0.058, 7.694], [2.272, 2.344, 8.554], [1.971, 1.234, 7.424], [5.749, 4.013, 6.92], [7.004, 6.656, 6.125], [9.186, 7.89, 10.951], [9.988, 2.197, 23.354], [5.523, 2.81, 14.54], [1.172, 2.76, 17.962], [0.636, 5.835, 19.626], [8.61, 10.05, 14.404], [3.59, 3.946, 23.78], [2.147, 7.445, 22.258], [4.738, 5.694, 23.346], [2.984, 3.73, 18.443], [4.828, 7.459, 19.963], [4.397, 5.988, 15.723], [9.986, 5.697, 23.362], [5.988, 5.695, 21.761], [6.03, 0.444, 23.728], [0.509, 1.956, 19.705], [1.632, 3.945, 20.154], [8.838, 7.448, 23.789], [1.999, 7.421, 20.177], [8.841, 0.453, 23.788], [9.956, 0.162, 19.587], [8.839, 3.945, 23.784], [4.737, 9.192, 23.352], [0.896, 9.269, 19.59], [0.737, 9.19, 21.777], [4.155, 2.42, 19.331], [9.81, 3.58, 17.194], [6.33, 1.726, 17.672], [0.781, 3.948, 23.726], [7.431, 7.353, 20.063], [6.054, 4.849, 13.181], [6.941, 3.982, 20.06], [3.265, 9.193, 21.964], [10.15, 7.659, 19.212], [3.384, 8.388, 15.32], [4.95, 1.677, 16.139], [8.517, 2.198, 21.964], [0.781, 0.447, 23.727], [7.403, 7.447, 22.255], [2.005, 5.687, 18.164], [3.59, 7.445, 23.779], [9.988, 9.196, 23.364], [6.163, 5.804, 19.56], [8.516, 9.199, 21.977], [3.262, 5.695, 21.963], [10.087, 0.687, 15.161], [0.744, 2.196, 21.771], [4.832, 8.038, 17.444], [0.238, 10.452, 16.946], [0.736, 5.7, 21.775], [3.268, 2.194, 21.97], [6.031, 3.952, 23.727], [6.057, 2.243, 19.605], [3.59, 0.443, 23.783], [3.421, 7.144, 18.643], [9.241, 2.556, 18.913], [2.188, 8.771, 18.041], [5.679, 0.11, 15.296], [7.404, 0.448, 22.26], [9.018, 1.878, 16.365], [8.515, 5.698, 21.974], [6.03, 7.441, 23.723], [8.667, 7.233, 17.833], [7.401, 3.948, 22.255], [2.088, 9.672, 16.202], [4.736, 2.195, 23.359], [7.022, 0.491, 20.011], [5.99, 2.201, 21.776], [9.649, 5.267, 18.43], [0.78, 7.447, 23.736], [5.991, 9.191, 21.77], [2.152, 3.945, 22.254], [2.153, 0.444, 22.256], [1.047, 6.693, 13.772], [2.498, 3.868, 13.545], [3.719, 3.414, 16.623], [8.497, 0.611, 18.063], [1.931, 0.475, 20.119], [6.238, 8.999, 19.443], [6.672, 6.669, 12.135], [6.717, 5.482, 15.31], [0.757, 4.488, 15.902], [6.594, 9.5, 13.974], [2.761, 4.728, 15.324], [7.805, 9.056, 17.936], [9.677, 8.267, 14.053], [3.194, 0.732, 16.299], [4.251, 0.143, 11.621], [8.482, 4.47, 15.898], [9.929, 5.513, 14.766], [2.592, 8.637, 12.558], [9.507, 7.311, 16.032], [4.391, 5.228, 18.805]]}, "structure_after_r2SCAN": {"cell_angstrom": [10.5, 10.5, 29.0], "elements": "Si O O O O O O Si O Si O O Si O Si Si O O O O O O O Si O Si Si Si O Si O O Si O Si O O O Si Si O O O O O O Si Si O O O O O O Si Si O O O O O Si Si O O O O Si O Si O Si Hf O O Hf O O Hf Hf Hf O O Hf O O Hf O O O O O O Hf Hf O O Hf O O O O O O O O Hf O O Hf O O Hf Hf O O Hf O O O O O O Hf O Hf O O O Hf O O O Hf Hf Hf Hf O O O O O Hf Hf O O O Yb O Yb Yb Yb O Yb In O Yb O O O In O O O", "tags": "11101010101011101001100101010110001111101001011000011100110100110100000121111222111222112121221211121112111222122122121122212111121221212121222211111111111111111111", "positions_angstrom": [[5.774, 3.21, 12.948], [2.142, 6.392, 11.062], [0.852, 9.296, 14.499], [4.388, 4.452, 6.097], [2.231, 1.557, 11.956], [7.135, 4.186, 6.03], [9.112, 2.031, 10.585], [8.097, 5.47, 6.405], [4.629, 2.622, 11.955], [2.338, 1.19, 5.841], [6.567, 1.522, 9.822], [5.652, 2.505, 7.474], [5.173, 6.187, 8.905], [7.519, 4.015, 10.192], [1.51, 2.608, 12.958], [0.326, 8.301, 8.466], [8.13, 8.462, 11.978], [5.387, 7.601, 8.074], [7.51, 8.94, 7.008], [7.112, 2.479, 12.281], [6.183, 7.458, 14.857], [2.685, 3.723, 7.809], [7.8, 0.941, 7.598], [10.408, 3.031, 10.498], [9.202, 10.196, 5.452], [4.026, 8.95, 11.716], [0.176, 9.542, 5.784], [1.589, 7.24, 12.335], [9.549, 5.746, 5.704], [3.666, 1.539, 11.222], [8.49, 6.405, 10.524], [5.148, 8.707, 5.812], [6.307, 1.23, 8.246], [0.181, 9.492, 7.398], [2.805, 7.221, 9.807], [6.939, 5.714, 17.386], [9.596, 8.471, 9.512], [3.517, 6.132, 8.845], [8.586, 5.063, 9.566], [5.132, 10.328, 6.069], [0.674, 1.771, 14.05], [1.743, 5.409, 5.869], [5.978, 4.854, 8.31], [0.384, 3.359, 12.011], [0.517, 6.892, 7.676], [3.455, 1.894, 9.627], [4.764, 7.508, 15.671], [0.481, 6.482, 6.102], [0.49, 7.967, 5.316], [2.345, 2.781, 5.383], [3.814, 0.568, 5.523], [5.709, 6.243, 10.377], [1.702, 8.294, 9.284], [10.046, 4.468, 9.855], [2.765, 4.144, 6.239], [6.256, 7.944, 6.744], [8.356, 6.133, 13.528], [5.347, 8.366, 12.439], [8.501, 5.274, 7.98], [3.943, 8.259, 10.271], [6.557, 0.323, 5.406], [7.849, 10.387, 6.337], [7.555, 2.477, 10.72], [0.059, 7.771, 11.876], [1.267, 0.123, 5.211], [0.956, 2.401, 9.474], [5.297, 0.058, 7.694], [2.272, 2.344, 8.554], [1.971, 1.234, 7.424], [5.749, 4.013, 6.92], [7.004, 6.656, 6.125], [9.203, 7.842, 10.946], [10.031, 1.775, 22.982], [5.723, 2.997, 14.567], [1.168, 2.436, 17.631], [0.704, 5.45, 19.282], [8.663, 9.74, 14.45], [3.633, 3.524, 23.408], [2.19, 7.023, 21.886], [4.781, 5.272, 22.974], [3.0, 3.338, 18.109], [4.853, 7.019, 19.61], [4.272, 5.919, 15.816], [10.029, 5.275, 22.99], [6.031, 5.273, 21.39], [6.073, 0.022, 23.356], [0.563, 1.534, 19.347], [1.703, 3.548, 19.807], [8.881, 7.026, 23.417], [2.086, 6.993, 19.797], [8.884, 0.031, 23.416], [9.991, -0.247, 19.34], [8.882, 3.523, 23.412], [4.78, 8.77, 22.98], [0.928, 8.874, 19.234], [0.78, 8.768, 21.405], [4.21, 2.01, 18.897], [9.782, 3.247, 16.944], [6.427, 1.344, 17.348], [0.824, 3.526, 23.355], [7.456, 6.925, 19.709], [5.933, 4.828, 13.003], [6.965, 3.564, 19.707], [3.308, 8.771, 21.592], [10.207, 7.259, 18.925], [3.558, 8.333, 15.038], [4.992, 1.551, 15.912], [8.56, 1.776, 21.593], [0.824, 0.025, 23.355], [7.446, 7.025, 21.883], [2.03, 5.301, 17.772], [3.632, 7.023, 23.407], [10.032, 8.774, 22.992], [6.156, 5.382, 19.255], [8.559, 8.777, 21.606], [3.305, 5.273, 21.591], [10.187, 0.396, 15.027], [0.787, 1.774, 21.399], [4.923, 7.97, 17.246], [0.376, 10.217, 16.838], [0.779, 5.278, 21.403], [3.311, 1.772, 21.598], [6.074, 3.53, 23.355], [6.089, 1.836, 19.274], [3.633, 0.021, 23.411], [3.492, 6.736, 18.242], [9.294, 2.162, 18.663], [2.222, 8.336, 17.692], [5.6, 0.311, 14.598], [7.447, 0.026, 21.888], [9.041, 1.54, 16.15], [8.558, 5.276, 21.602], [6.072, 7.019, 23.351], [8.664, 6.826, 17.645], [7.444, 3.526, 21.883], [2.214, 9.454, 16.022], [4.78, 1.773, 22.987], [7.047, 0.084, 19.661], [6.034, 1.779, 21.404], [9.639, 4.889, 18.206], [0.823, 7.025, 23.364], [6.034, 8.769, 21.398], [2.195, 3.523, 21.882], [2.196, 0.022, 21.884], [1.162, 6.451, 13.694], [2.556, 3.694, 13.467], [3.675, 3.184, 16.264], [8.54, 0.213, 17.819], [1.991, 0.049, 19.757], [6.226, 8.597, 19.083], [6.663, 6.598, 12.088], [6.646, 5.108, 15.192], [0.662, 4.175, 15.647], [6.666, 9.381, 13.776], [2.634, 4.711, 15.198], [7.852, 8.664, 17.655], [9.706, 7.956, 14.042], [3.369, 0.462, 16.259], [4.238, 0.044, 11.495], [8.43, 4.123, 15.659], [9.863, 5.097, 14.425], [2.619, 8.501, 12.454], [9.522, 6.901, 15.88], [4.394, 4.807, 18.521]]}, "run_times": ["melt and quench of 2 cells with the learned potential PET-MAD, 64 runs (164 atoms): 4,088 to 6,541 s each on 4 vCPUs (AMD EPYC).", "r²SCAN relaxation in VASP, 127 runs (164 atoms): 902 to 9,894 s each on 16 vCPUs (AMD EPYC, Intel Xeon).", "HSE06 single point in VASP, 4 runs (164 atoms): 1,234 to 2,274 s each on 16 vCPUs (AMD EPYC).", "r²SCAN relaxation in VASP, with no result as it passed its time limit: 24,004 s on 16 vCPUs (AMD EPYC)."]}